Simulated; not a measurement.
{"formula": "Na3NbO4", "space_group": "P2/c", "property": "effective masses", "method": {"name": "r²SCAN without spin–orbit coupling or phonons, as the bare bands' conductivity masses, averaged over each edge's carriers at 300 K", "program": "The DFT code and BoltzTraP2 26.3.1"}, "notes": ["A carrier's mass is the harmonic mean over directions.", "The distance to the next band is the least at one k-point, among the states within 0.1 eV of the edge.", "Values are capped at 50 mₑ. A heavier mass is only rough, and the interpolation's noise can make it far too light.", "Coordinates of k are in the reciprocal axes of the conventional cell.", "The remaining notes are on the crystal's structure and ground state.", "In a wide-gap oxide of Ti, V, Nb, Ta, Mo or W, the gap in r²SCAN is typically 0 to 15% below the measured edge of absorption, by our tests."], "caution": "Some of these results are doubtful; see the notes after them.", "structure": {"cell": {"a": 5.739, "b": 6.539, "c": 5.437, "beta": 109.39}, "sites": [["Na", "2e", 0, 0.1179, 0.25], ["Na", "2e", 0, 0.6218, 0.25], ["Na", "2f", 0.5, 0.8769, 0.25], ["Nb", "2f", 0.5, 0.357, 0.25], ["O", "4g", 0.2763, 0.164, 0.0405], ["O", "4g", 0.3008, 0.3989, 0.4891]], "relaxed_in": "r²SCAN", "starting_structure": "a calculated one from the Open Quantum Materials Database"}, "values": {"electron_mass_mₑ": 4.7, "electron_masses_by_direction_mₑ": {"at 2° from c": 3.2, "at 2° from the normal to the bc plane": 5.2, "along b": 7.6}, "electron_density_of_states_mass_mₑ": 6.9, "effective_density_of_conduction_states_at_300_K_per_cm3": 4.5e+20, "conduction_bottom_at": "near k = (0.36, 0.5, −0.36)", "distance_to_the_next_conduction_band_eV": 0.0, "hole_mass_mₑ": 4.6, "hole_masses_by_direction_mₑ": {"at 8° from the normal to the ab plane": 2.6, "at 8° from a": 3.9, "along b": "over 50"}, "hole_density_of_states_mass_mₑ": 9.1, "effective_density_of_valence_states_at_300_K_per_cm3": 6.9e+20, "valence_top_at": "near k = (0.15, 0.03, −0.32)", "distance_to_the_next_valence_band_eV": 0.0}, "ground_state": {"method": "r²SCAN", "program": "dft", "energy_above_hull_meV_per_atom": 8, "magnetic_order": "none"}, "notes_on_the_results": {"notes": ["Holes, whose edge lies at a point near k = (0.15, 0.03, −0.32): 2.58 mₑ at 8° from the normal to the ab plane, 3.94 at 8° from a and 57 along b, with a harmonic mean of 4.55. Their density-of-states mass, with all bands and valleys, is 9.09 mₑ. At the edge's own wavevector, the next band lies 0.22 eV lower. Among the states within 0.1 eV of the edge, that vertical distance falls to zero.", "The remaining notes are on the crystal's structure and ground state.", "The crystal lies 8 meV per atom above another structure of this formula, a measured one (COD 1572650) in space group C2/m."], "on_the_method": {"known_error": "We have no test on bands as narrow as its electrons' and holes', whose masses depend strongly on the functional, and whose real carriers often hop as small polarons."}}, "run_times": {"this_property": ["r²SCAN single point with band energies, 5 runs (16 atoms, 48 k-points): from 13 s (bands at 87 k-points) to 30 s (bands at 278 k-points) on 16 vCPUs (Intel Xeon), summing to 97 s.", "r²SCAN single point with band energies (16 atoms, 48 k-points, bands at 2 k-points): 16 s on 4 vCPUs (Intel Xeon).", "BoltzTraP2, band interpolation and Boltzmann transport (16 atoms, 10 bands, 572 irreducible k-points): 15 s on 4 vCPUs (AMD EPYC).", "Together these used 28 vCPU-minutes."]}}